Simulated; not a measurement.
{"material": "amorphous SiO₂/largely crystalline HfO₂ with an oxide layer of 50% Li and 50% Sc", "family": "dipole layers between amorphous silica and largely crystalline hafnia", "design": {"dopant": "Sc", "codopant": "Li", "share": 50}, "added_cations_1e14_per_cm2": {"Li": 3.63, "Sc": 3.63}, "method": "Learned potentials made this structure. NEP89 quenched the two films, and PET-MAD relaxed them, and then, with every mass set to 25 u, melted the middle of the stack at 5000 K, held it at 3200 K for 4.5 ps, cooled it to 1400 K in 9 ps and then to 100 K, and relaxed it. r²SCAN at 500 eV (PAW, Γ point, dipole correction) then relaxed it for up to 12 steps, towards 0.12 eV/Å. Atoms tagged 0 stayed where the potentials put them, and those tagged 2 moved as one body. The undoped stacks' and crystalline oxides' values were calculated beforehand in the DFT code, with the same PAW files. A threshold shift is the vacuum step of a blank, which is the same stack with a layer of HfO₂, less this stack's.", "check_against_measurements": "This method missed its check: for six elements, differences between mean shifts were 0.32 V off, where 0.25 was allowed and predicting no change gives 0.44. That supports a large change's direction, and not its size. The other quantities are unchecked. No measured shift was compared for Li. Measured with Sc alone, in other stacks: −0.05 V for a whole film of its oxide, with fixed charge taken out (Adachi et al., ECS Transactions 11(4), 157, 2007).", "limits": "There is no silicon channel, gate metal or fixed charge, and the layer was put at the interface by hand. The potentials have no explicit long-range electrostatics. PET-MAD's energies favour large dipoles more than r²SCAN's do, so it probably exaggerates differences between layers. The slab's free faces can set its gap. The melt's height is fixed by an assumed volume for each oxide, which the added thickness mostly repeats.", "note": "This is one small glass. Its step scatters from glass to glass by 0.6 to 1.2 V, depending on the layer, so only the mean of many is a prediction. A state's shares are as the DFT code divides it among the atoms, and another division would give other shares.", "zero_of_the_shifts": "The blank only adds HfO₂ to HfO₂, which should shift nothing, yet its vacuum step lies 0.26 ± 0.05 V from that of the stack with no layer, for an unknown cause. So the zero of these shifts is unsure by about that much, and those from the blank were mostly more negative than the measured ones.", "threshold_shift_of_all_cells_V": {"mean": -0.654, "standard_error": 0.082, "cells": 128, "mean_from_the_stack_with_no_layer": -0.389}, "r2SCAN": {"vacuum_step_hafnia_less_silica_eV": -1.217, "slab_gap_eV": 3.978, "highest_filled_state_shares": {"O": 0.94, "Si": 0.02, "Hf": 0.0, "Sc": 0.01, "Li": 0.03}, "lowest_empty_state_shares": {"O": 0.39, "Si": 0.0, "Hf": 0.59, "Sc": 0.02, "Li": 0.0}, "threshold_shift_V": -0.443, "largest_force_left_eV_per_angstrom": 0.358, "dopants": {"Li": {"effective_coordination_number": 2.91, "oxygen_bond_angstrom": 1.901, "share_of_its_oxygens_on_Si": 0.45, "share_of_its_oxygens_on_Hf": 0.73}, "Sc": {"effective_coordination_number": 5.21, "oxygen_bond_angstrom": 2.095, "share_of_its_oxygens_on_Si": 0.35, "share_of_its_oxygens_on_Hf": 0.8}}, "Si_O_Si_bridges": 42, "oxygens_on_one_Si": 12, "O_O_bonds": 0}, "structure_from_the_learned_potentials": {"cell_angstrom": [10.5, 10.5, 28.0], "elements": "O O O O O O Si O O O O Si O Si O O O O O O Si Si O O O Si O O Si Si O O Si O O O Si Si O O O Si O Si O Si O O O O O Si Si Si O O Si Si O Si O Si O Si O O O Si O O O Si O Hf Hf O O Hf O Hf Hf O O Hf O O Hf O O O O O Hf Hf Hf O O O O O O Hf O Hf O O O Hf O Hf O Hf Hf Hf O O Hf O O O O O O Hf O O O O O O O O Hf O O O Hf Hf O O Hf Hf O O O O Sc O O Li Sc Li Sc Li O O O Sc O Li", "tags": "0111001010010010101010111001010000101100101101000110011100100100110111011222112211222222211111112221222212221112211111212111122211211221212221111111111111111111", "positions_angstrom": [[5.513, 0.102, 5.655], [9.956, 0.709, 10.113], [10.235, 7.02, 12.471], [6.171, 6.92, 10.633], [1.048, 9.253, 6.418], [4.401, 6.578, 8.543], [4.276, 3.863, 9.731], [0.268, 1.223, 5.614], [6.41, 1.834, 12.492], [9.171, 1.807, 7.6], [7.974, 6.078, 5.486], [5.474, 3.216, 12.298], [6.774, 4.021, 6.464], [9.333, 6.546, 8.228], [7.731, 9.892, 11.885], [2.059, 8.61, 8.732], [10.114, 8.7, 10.411], [5.366, 3.629, 8.546], [9.583, 6.35, 9.827], [2.837, 3.448, 9.106], [5.184, 7.631, 9.541], [8.251, 4.642, 6.264], [7.527, 6.965, 13.048], [5.549, 8.455, 15.0], [6.349, 4.615, 12.252], [6.03, 10.327, 8.669], [4.247, 4.987, 6.501], [6.159, 0.321, 10.187], [10.263, 1.562, 8.752], [2.485, 8.668, 10.241], [8.074, 7.434, 7.673], [4.642, 2.486, 6.247], [9.298, 1.867, 5.98], [9.106, 3.44, 5.542], [10.409, 10.048, 12.644], [2.879, 0.58, 6.154], [6.408, 0.292, 11.804], [2.521, 5.803, 11.389], [4.71, 0.629, 8.128], [7.489, 8.835, 5.559], [2.472, 1.516, 13.974], [4.408, 0.924, 6.538], [1.72, 7.22, 10.731], [2.42, 2.843, 13.121], [7.22, 0.104, 7.615], [6.253, 6.306, 12.222], [5.75, 8.758, 8.432], [9.016, 5.047, 7.654], [2.831, 7.26, 6.598], [2.009, 2.523, 11.512], [1.824, 9.943, 10.961], [1.318, 0.357, 6.534], [1.547, 7.996, 7.325], [1.585, 3.38, 10.2], [3.859, 5.238, 10.653], [1.306, 4.862, 10.842], [7.268, 7.373, 6.239], [4.265, 6.544, 6.921], [5.254, 9.975, 12.609], [5.257, 3.793, 6.933], [1.049, 0.831, 8.071], [4.851, 9.697, 14.178], [5.643, 7.14, 6.279], [7.098, 10.354, 6.004], [4.899, 2.888, 10.819], [4.04, 8.4, 10.452], [0.276, 7.023, 7.607], [0.156, 10.096, 11.059], [4.954, 6.653, 13.054], [0.27, 2.976, 9.376], [8.124, 0.929, 5.342], [10.431, 7.198, 10.912], [1.937, 1.613, 18.087], [0.37, 1.772, 22.227], [0.37, 7.027, 22.226], [5.623, 2.925, 22.649], [7.272, 7.403, 16.844], [7.181, 1.306, 15.425], [9.124, 8.176, 22.65], [9.121, 9.612, 21.122], [0.432, 0.432, 18.519], [7.346, 10.025, 16.891], [2.115, 8.174, 22.652], [7.37, 7.028, 22.231], [7.37, 0.522, 20.641], [3.869, 0.522, 20.639], [2.12, 4.361, 21.129], [5.62, 8.176, 22.658], [9.12, 5.734, 22.599], [3.902, 4.655, 16.906], [5.723, 4.671, 18.914], [3.734, 9.748, 17.005], [2.156, 8.418, 16.879], [8.965, 8.681, 16.975], [7.364, 6.054, 18.489], [5.978, 2.978, 15.186], [7.374, 3.249, 20.834], [3.87, 5.774, 20.644], [0.373, 5.765, 20.646], [5.29, 0.505, 15.001], [0.372, 3.239, 20.837], [3.87, 7.024, 22.23], [5.617, 0.484, 22.596], [2.119, 9.609, 21.12], [4.065, 3.343, 13.16], [0.37, 8.489, 20.827], [2.123, 5.732, 22.6], [5.622, 4.365, 21.125], [9.464, 1.794, 18.35], [3.682, 0.582, 18.517], [7.461, 4.827, 16.833], [5.62, 9.613, 21.126], [9.124, 4.363, 21.128], [3.832, 5.938, 18.403], [9.399, 7.048, 18.119], [9.016, 4.639, 19.009], [5.597, 3.587, 17.032], [5.605, 10.0, 18.894], [2.118, 2.921, 22.657], [1.688, 7.195, 15.33], [3.87, 3.247, 20.84], [9.48, 5.131, 14.7], [2.191, 4.644, 19.06], [0.406, 5.64, 18.537], [4.584, 2.112, 17.801], [9.119, 0.482, 22.594], [3.871, 8.496, 20.841], [0.37, 0.515, 20.642], [3.3, 9.15, 14.149], [9.079, 9.744, 18.927], [7.369, 5.775, 20.646], [1.368, 3.944, 13.708], [5.56, 8.635, 17.16], [9.12, 2.924, 22.654], [5.618, 5.734, 22.599], [0.376, 9.549, 16.908], [7.37, 1.778, 22.223], [9.045, 3.357, 17.153], [7.369, 8.496, 20.84], [2.119, 0.48, 22.593], [3.869, 1.774, 22.225], [8.767, 8.962, 13.296], [2.076, 9.694, 19.028], [5.568, 7.194, 18.655], [2.485, 6.195, 12.919], [3.979, 7.28, 16.683], [7.523, 0.625, 18.611], [9.18, 7.898, 15.085], [8.163, 10.36, 14.44], [4.237, 2.0, 14.719], [7.987, 6.241, 15.018], [2.245, 3.409, 17.554], [0.694, 5.92, 14.062], [1.915, 10.355, 13.499], [7.171, 2.172, 17.382], [0.334, 4.285, 17.099], [1.938, 7.025, 18.263], [3.715, 7.174, 14.467], [8.928, 2.386, 15.433], [10.141, 3.32, 14.358]]}, "structure_after_r2SCAN": {"cell_angstrom": [10.5, 10.5, 28.0], "elements": "O O O O O O Si O O O O Si O Si O O O O O O Si Si O O O Si O O Si Si O O Si O O O Si Si O O O Si O Si O Si O O O O O Si Si Si O O Si Si O Si O Si O Si O O O Si O O O Si O Hf Hf O O Hf O Hf Hf O O Hf O O Hf O O O O O Hf Hf Hf O O O O O O Hf O Hf O O O Hf O Hf O Hf Hf Hf O O Hf O O O O O O Hf O O O O O O O O Hf O O O Hf Hf O O Hf Hf O O O O Sc O O Li Sc Li Sc Li O O O Sc O Li", "tags": "0111001010010010101010111001010000101100101101000110011100100100110111011222112211222222211111112221222212221112211111212111122211211221212221111111111111111111", "positions_angstrom": [[5.513, 0.102, 5.655], [9.926, 0.697, 10.087], [10.152, 6.975, 12.419], [6.174, 6.884, 10.494], [1.048, 9.253, 6.418], [4.401, 6.578, 8.543], [4.307, 3.792, 9.807], [0.268, 1.223, 5.614], [6.472, 1.756, 12.543], [9.171, 1.807, 7.6], [7.974, 6.078, 5.486], [5.377, 3.268, 12.657], [6.774, 4.021, 6.464], [9.333, 6.546, 8.228], [7.65, 9.898, 11.923], [2.059, 8.61, 8.732], [10.102, 8.669, 10.408], [5.366, 3.629, 8.546], [9.586, 6.329, 9.812], [2.837, 3.448, 9.106], [5.159, 7.64, 9.496], [8.251, 4.642, 6.264], [7.357, 7.084, 12.814], [5.322, 8.513, 14.646], [6.219, 4.728, 12.334], [6.03, 10.327, 8.669], [4.247, 4.987, 6.501], [6.277, 0.442, 10.104], [10.263, 1.562, 8.752], [2.49, 8.661, 10.239], [8.074, 7.434, 7.673], [4.642, 2.486, 6.247], [9.298, 1.867, 5.98], [9.106, 3.44, 5.542], [10.374, 10.039, 12.57], [2.879, 0.58, 6.154], [6.361, 0.322, 11.704], [2.504, 5.743, 11.413], [4.71, 0.629, 8.128], [7.489, 8.835, 5.559], [2.15, 1.464, 13.914], [4.408, 0.924, 6.538], [1.733, 7.224, 10.781], [2.172, 2.789, 13.048], [7.22, 0.104, 7.615], [6.073, 6.347, 12.07], [5.75, 8.758, 8.432], [9.016, 5.047, 7.654], [2.831, 7.26, 6.598], [1.843, 2.445, 11.43], [1.814, 9.954, 10.905], [1.318, 0.357, 6.534], [1.547, 7.996, 7.325], [1.555, 3.381, 10.144], [3.835, 5.224, 10.648], [1.285, 4.867, 10.774], [7.268, 7.373, 6.239], [4.265, 6.544, 6.921], [5.074, 10.016, 12.263], [5.257, 3.793, 6.933], [1.049, 0.831, 8.071], [4.601, 9.703, 13.792], [5.643, 7.14, 6.279], [7.098, 10.354, 6.004], [4.953, 2.951, 11.005], [4.041, 8.41, 10.412], [0.276, 7.023, 7.607], [0.165, 10.091, 10.998], [4.715, 6.792, 12.753], [0.237, 2.997, 9.318], [8.124, 0.929, 5.342], [10.46, 7.156, 10.879], [1.68, 1.882, 17.614], [0.12, 1.935, 21.603], [0.12, 7.19, 21.601], [5.372, 3.088, 22.025], [7.046, 7.637, 16.347], [7.029, 1.285, 14.804], [8.874, 8.34, 22.026], [8.871, 9.775, 20.498], [0.151, 0.689, 17.902], [7.005, 10.273, 16.451], [1.865, 8.338, 22.028], [7.12, 7.191, 21.606], [7.119, 0.686, 20.017], [3.619, 0.686, 20.015], [1.87, 4.524, 20.505], [5.37, 8.339, 22.034], [8.87, 5.897, 21.975], [3.774, 5.043, 16.117], [5.42, 4.753, 18.258], [3.47, 10.012, 16.445], [1.897, 8.653, 16.54], [8.689, 8.969, 16.329], [7.185, 6.245, 17.925], [5.834, 3.181, 14.374], [7.123, 3.412, 20.21], [3.62, 5.937, 20.02], [0.123, 5.929, 20.022], [5.083, 0.532, 14.585], [0.122, 3.403, 20.212], [3.619, 7.188, 21.606], [5.367, 0.648, 21.972], [1.869, 9.773, 20.496], [3.737, 3.364, 13.122], [0.12, 8.653, 20.203], [1.873, 5.896, 21.976], [5.372, 4.528, 20.5], [9.233, 2.03, 17.54], [3.42, 0.849, 17.907], [7.156, 5.016, 16.246], [5.37, 9.776, 20.502], [8.874, 4.526, 20.504], [3.608, 6.098, 17.855], [9.143, 7.239, 17.596], [8.801, 4.777, 18.346], [5.326, 3.797, 16.302], [5.309, 10.258, 18.349], [1.868, 3.085, 22.033], [1.458, 7.245, 15.137], [3.62, 3.411, 20.215], [9.055, 4.902, 14.383], [1.976, 4.787, 18.405], [0.154, 5.877, 17.935], [4.18, 2.287, 16.783], [8.869, 0.645, 21.97], [3.621, 8.659, 20.217], [0.119, 0.679, 20.018], [3.068, 9.133, 13.766], [8.832, 9.999, 18.319], [7.119, 5.938, 20.022], [1.02, 3.839, 13.539], [5.333, 8.848, 16.746], [8.87, 3.087, 22.03], [5.368, 5.897, 21.974], [0.142, 9.768, 16.358], [7.12, 1.942, 21.599], [8.833, 3.641, 16.243], [7.119, 8.66, 20.215], [1.869, 0.643, 21.968], [3.619, 1.938, 21.601], [8.797, 8.778, 13.05], [1.845, 9.922, 18.409], [5.398, 7.343, 18.189], [2.297, 6.023, 12.959], [3.712, 7.574, 16.387], [7.348, 0.963, 18.01], [9.185, 7.657, 14.776], [8.288, 10.032, 14.492], [3.664, 1.667, 14.933], [7.72, 6.295, 14.653], [1.885, 3.615, 16.886], [0.461, 5.765, 14.137], [1.635, 10.318, 13.425], [6.898, 2.396, 16.619], [0.162, 4.634, 16.364], [1.707, 7.239, 17.916], [3.482, 7.152, 14.279], [8.741, 2.316, 14.753], [9.688, 3.281, 13.483]]}, "run_times": ["melt and quench of 2 cells with the learned potential PET-MAD, 64 runs (160 atoms): 2,253 to 5,041 s each on 4 vCPUs (AMD EPYC, Intel Xeon).", "r²SCAN relaxation, 128 runs (160 atoms): 98 to 742 s each on 16 vCPUs (AMD EPYC, Intel Xeon).", "HSE06 single point, 4 runs (160 atoms): 437 to 565 s each on 16 vCPUs (AMD EPYC)."]}